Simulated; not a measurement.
{"formula": "GeP2Se6", "space_group": "R3", "property": "Pockels effect", "method": {"name": "r²SCAN perturbation theory for χ⁽²⁾, the Raman tensors and the Born charges, and r²SCAN+rVV10 finite displacements for the vibrations at Γ, in a clamped cell at 0 K and at low optical frequency", "program": "The DFT code, with our own scripts for combining those by Veithen, Gonze and Ghosez's formula", "known_error": "In our tests on three crystals whose gaps in r²SCAN are under 1.5 eV, CdSe's r was 0.9 times the measured one, GaAs's 1.4 times, and CuCl's had the wrong sign."}, "notes": ["r is in Voigt's notation, with x along a and z along c. Symmetry gives the entries that aren't listed, and all change sign in the inverted crystal.", "Each largest value is over all polarisations of the light and directions of the field. The field's sense, which isn't given, is the one that makes r positive, and its parts' signs follow that.", "A field E changes the refractive index n by −n³rE/2."], "caution": "The crystal's structure or ground state is in some doubt; see the notes after the results.", "structure": {"cell": {"a": 6.245, "c": 19.825}, "sites": [["Ge", "3a", 0, 0, 0], ["P", "3a", 0, 0, 0.2759], ["P", "3a", 0, 0, 0.3878], ["Se", "9b", 0.0048, 0.3181, 0.084], ["Se", "9b", 0.005, 0.6907, 0.9147]], "relaxed_in": "r²SCAN+rVV10", "starting_structure": "a calculated one from the Alexandria database"}, "values": {"largest_r_pm_per_V": 4.08, "largest_n3r_pm_per_V": 74.5, "largest_n3r_over_the_permittivity_along_the_field_pm_per_V": 9.63, "of_the_largest_r": {"light_polarised": "along c", "field": "along c", "electrons_part_pm_per_V": 3.18, "ions_part_pm_per_V": 0.9, "clamped_permittivity_along_the_field": 7.74, "vibrations_that_give_most": [{"frequency_cm-1": 154, "part_pm_per_V": 0.71, "kinetic_energy": "99% on Se"}, {"frequency_cm-1": 216, "part_pm_per_V": -0.47, "kinetic_energy": "68% on Se and 30% on Ge"}, {"frequency_cm-1": 215, "part_pm_per_V": 0.33, "kinetic_energy": "89% on Se"}]}, "r_pm_per_V": {"r33": 4.08, "r11": -0.55, "r22": -0.53, "r13": -0.04, "r51": -0.02, "r41": -0.01}, "electrons_parts_pm_per_V": {"r33": 3.18, "r11": -0.51, "r22": -0.24, "r13": -0.15, "r51": -0.24, "r41": 0.0}, "ions_parts_pm_per_V": {"r33": 0.9, "r11": -0.04, "r22": -0.29, "r13": 0.11, "r51": 0.23, "r41": -0.01}, "refractive_indices_for_light_polarised": {"across c": 3.355, "along c": 2.633}}, "ground_state": {"method": "r²SCAN+rVV10", "program": "dft", "energy_above_hull_meV_per_atom": 5, "magnetic_order": "none"}, "notes_on_the_results": {"notes": ["The electrons' response keeps r²SCAN's own gap, which is about 0.7 eV on its k-mesh, though a mesh can miss the band edges. The cell is clamped, as above its acoustic resonances, so the part that a piezoelectric strain adds is left out.", "The product n³r is largest for about the same light and field as r.", "The ratio of n³r to the clamped permittivity along the field is largest for about the same light and field as r.", "The remaining notes are on the crystal's structure and ground state.", "At its size, the gap in r²SCAN+rVV10 is typically 20 to 40% too narrow, by our tests, and can be under half the real one."]}, "run_times": {"this_property": ["r²SCAN DFPT Raman tensors and χ⁽²⁾ with their ground state (9 atoms, 4×4×4 k-mesh, 8×8×8 k-mesh for the density and further k-points of its own for the field's response): 24 min on 16 vCPUs (Intel Xeon).", "r²SCAN+rVV10 finite-difference Γ-point phonons with their ground state (9 atoms, 196 k-points): 1.7 min on 16 vCPUs (AMD EPYC).", "r²SCAN DFPT permittivity and Born charges with their ground state (9 atoms, 196 k-points, further k-points of its own for the field's response): 92 s on 16 vCPUs (AMD EPYC).", "Together these used 7.2 vCPU-hours."]}}